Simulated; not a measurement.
{"formula": "CmMnSbO", "space_group": "P4/nmm", "property": "electric field gradients and quadrupole couplings", "method": {"name": "r²SCAN", "program": "dft", "known_error": "In our tests on 74 crystals, none a known magnet or with a U, 83 quadrupole couplings lay typically 10% from the measured ones, but small ones can be far off, and in four salts with nearly degenerate d orbitals Fe's Mössbauer splittings were mostly 1.6 to 3 times too large."}, "notes": ["The gradients are for atoms at rest. Vzz is the tensor's principal value of largest size. A coupling is the size of eQVzz/h, for the isotope's tabulated quadrupole moment Q (Stone, IAEA, INDC(NDS)-0833, 2021).", "Spin–orbit coupling is left out, which can move the gradients at and beside Cm and Sb. In our tests it moved some heavy elements' by next to nothing, and Bi's in Bi₂Se₃ by over half.", "The gradients are those of the magnetic state, whose order, uneven filling of the orbitals or slight distortion can give a site a gradient or an asymmetry that the structure's symmetry forbids. Where it makes a site's atoms differ, the largest is given. An NQR line leaves out the hyperfine field of that order, which would split it.", "The remaining notes are on the crystal's structure and ground state.", "Nearly all the compounds of Cm from which the hull is built are copies of like elements' compounds, so a missing competing phase is likelier than usual.", "r²SCAN can choose the wrong magnetic order, or give one to a crystal that really has none."], "caution": "The crystal's structure or ground state is in some doubt; see the notes after the results.", "structure": {"origin_choice": 2, "cell": {"a": 4.138, "c": 9.503}, "sites": [["Cm", "2c", 0.25, 0.25, 0.3833], ["Mn", "2a", 0.75, 0.25, 0], ["Sb", "2c", 0.25, 0.25, 0.8153], ["O", "2b", 0.75, 0.25, 0.5]], "relaxed_in": "r²SCAN", "starting_structure": "a guess, made by putting other elements into another crystal's structure, with its cell estimated from like compounds, by learned potentials and a fit to DFT's volumes"}, "values": {"sites": {"Cm": {"Vzz_1e21_V_per_m2": null}, "Mn": {"Vzz_1e21_V_per_m2": 1.33, "asymmetry": 0.16, "isotope": "55Mn", "quadrupole_coupling_size_MHz": 10.6, "highest_NQR_line_MHz": 3.18}, "Sb": {"Vzz_1e21_V_per_m2": -2.96, "asymmetry": 0.12, "Vzz_axis": "along c", "isotope": "121Sb", "quadrupole_coupling_size_MHz": 38.9, "highest_NQR_line_MHz": 11.6}, "O": {"Vzz_1e21_V_per_m2": -0.34, "asymmetry": 0.33, "isotope": "17O", "quadrupole_coupling_size_MHz": 0.212, "highest_NQR_line_MHz": 0.062}}}, "ground_state": {"method": "r²SCAN", "program": "dft", "energy_above_hull_meV_per_atom": 0, "magnetic_order": "antiferromagnetic", "kind_of_order_is_decided_in_this_method": false}, "notes_on_the_results": {"notes": ["In 10²¹ V/m², Vzz comes out as +37.3 (asymmetry 0.00) at Cm. That isn't given as a value, since the f shell may be partly filled, and this calculation can't be relied on for which of its orbitals are filled.", "By Löwdin's projections, Sb's p orbital along the axis of Vzz holds 1.41 electrons, and the two across it 1.39 each on average. These counts move charge from anions to cations, so they compare only between sites with like neighbours, and to about 0.03 electron. In our tests an imbalance of under 0.2 electron followed the gradient poorly.", "The remaining notes are on the crystal's structure and ground state.", "Without a U, the gap in r²SCAN of a compound with moments on an open d shell can be several times too narrow.", "Its orders lie further apart than couplings of spins could put them, mostly by their fillings of the 5f orbitals, so the order is in doubt."]}, "run_times": {"this_property": ["r²SCAN single point with electric field gradients (8 atoms, 252 k-points, spin-polarised): 94 s on 4 vCPUs (Intel Xeon).", "r²SCAN single point (8 atoms, 252 k-points, spin-polarised): 94 s on 4 vCPUs (Intel Xeon).", "Together these used 13 vCPU-minutes."]}}